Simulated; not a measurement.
{"series": "Interstitial Ni at the dislocations of GaP", "what_changes": "the dislocation", "about": "These values are gathered from the members' own records, and the series may have further members that aren't given here. A pair of members is compared in the methods that have both. The methods disagree on it if two put it in opposite orders, each by more than any stated margin, and it's otherwise too close to tell if one is within that margin. Signs are counted likewise. A percentage is null where the mean size is within the margin. Agreement between methods doesn't show that they're right.", "quantities": [{"quantity": "the binding energy at the best place found, with the Fermi level at mid-gap unless a note says otherwise, in eV (positive for attraction)", "methods_and_checks": ["Plane-wave PAW DFT, on periodic arrays of dislocations 1 to 4 nm apart. r²SCAN relaxed the structures, and the other methods are single points. This kind of calculation missed its small check against measurements. In Si, r²SCAN binds neutral O 44% and neutral B 90% more strongly than measured, and neutral Au 53% more weakly, though measurements average over sites. A weaker check of sites, mostly against images of nitride alloys, passed with 9 of 10: in eight cases in GaN, AlN and diamond (four from one experiment) r²SCAN puts the solute on the observed side of the core, as its size alone would, and in GaN it picks the dislocation that gathers more Al, but not the one that gathers more Mg. Binding energies in other hosts, and the charge levels, are unchecked."], "members": [{"member": "90° Shockley partial (Ga core; double period)", "note": "Its charge is +1 at the core and 0 in the perfect crystal. Its record lists doubts.", "dielectric-dependent r²SCAN hybrid": 0.8}, {"member": "90° Shockley partial (P core; double period)", "note": "Its charge is −2 at the core and 0 in the perfect crystal. In r²SCAN the clean cell would itself take up charge at that Fermi level, so the neutral line isn't the true reference there. Its record lists other doubts."}, {"member": "30° Shockley partial (Ga core)", "r²SCAN": 0.61, "HSE06": 0.58, "dielectric-dependent r²SCAN hybrid": 0.61}, {"member": "30° Shockley partial (P core)", "note": "Its charge is −1 at the core and 0 in the perfect crystal. Its record lists doubts.", "HSE06": 1.01, "dielectric-dependent r²SCAN hybrid": 1.02}, {"member": "perfect 60° dislocation (Ga core)", "r²SCAN": 0.76, "HSE06": 0.67, "dielectric-dependent r²SCAN hybrid": 0.7}, {"member": "perfect 60° dislocation (P core)", "r²SCAN": 1.37, "HSE06": 1.34, "dielectric-dependent r²SCAN hybrid": 1.39}, {"member": "Lomer edge dislocation (Ga core)", "note": "Its charge is +1 at the core and 0 in the perfect crystal. Its record lists doubts.", "dielectric-dependent r²SCAN hybrid": 0.5}, {"member": "Lomer edge dislocation (P core)", "note": "Its record lists doubts.", "r²SCAN": 0.6, "dielectric-dependent r²SCAN hybrid": 0.6}, {"member": "perfect screw dislocation (glide set)", "r²SCAN": 1.19, "HSE06": 1.22, "dielectric-dependent r²SCAN hybrid": 1.26}]}]}